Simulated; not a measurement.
{"formula": "Sc2Zr4Ga3N3", "space_group": "C2/c", "property": "band gap", "method": {"name": "HSE06, without phonons or spin–orbit coupling", "program": "dft", "known_error": "In our tests HSE06 closed several narrow gaps, of up to 0.3 eV, and an optical one of 0.75 eV. A zero can also be false where the real crystal has a lower symmetry."}, "notes": ["The calculation keeps the crystal's symmetry, so it could miss a gap that needs orbitals or charges to order, or atoms to pair."], "values": {"band_gap_eV": 0.0}, "structure": {"cell": {"a": 9.791, "b": 5.654, "c": 14.272, "beta": 103.19}, "sites": [["Sc", "8f", 0.053, 0.0826, 0.9117], ["Zr", "8f", 0.1127, 0.4153, 0.0885], ["Zr", "8f", 0.2213, 0.4173, 0.4114], ["Ga", "4e", 0, 0.5787, 0.25], ["Ga", "8f", 0.1695, 0.0859, 0.2504], ["N", "4c", 0.25, 0.25, 0], ["N", "8f", 0.0828, 0.248, 0.5]], "relaxed_in": "r²SCAN", "starting_structure": "a calculated one from the Open Quantum Materials Database"}, "ground_state": {"method": "r²SCAN", "program": "dft", "energy_above_hull_meV_per_atom": 125, "band_gap_eV": 0.0, "magnetic_order": "none"}, "run_times": {"this_property": ["HSE06 single point with band energies (24 atoms, 42 k-points, bands at 13 k-points): 70 s on 16 vCPUs (Intel Xeon)."]}}